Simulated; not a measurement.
{"formula": "Mg3Ag4Ge", "space_group": "I4/mmm", "property": "electric field gradients and quadrupole couplings", "method": {"name": "r²SCAN", "program": "dft", "known_error": "In our tests on 74 crystals, 83 quadrupole couplings of various elements lay typically 10% from the measured ones, and within 25% four times in five, though small ones can be far off."}, "notes": ["The gradients are for atoms at rest. Vzz is the tensor's principal value of largest size. A coupling is the size of eQVzz/h, for the isotope's tabulated quadrupole moment Q (Stone, IAEA, INDC(NDS)-0833, 2021). A site's number counts its element's sites in the structure's order."], "caution": "Some of these results are doubtful; see the notes after them.", "structure": {"cell": {"a": 4.426, "c": 14.512}, "sites": [["Mg", "2a", 0, 0, 0], ["Mg", "4e", 0, 0, 0.2498], ["Ag", "8g", 0, 0.5, 0.1252], ["Ge", "2b", 0, 0, 0.5]], "relaxed_in": "r²SCAN", "starting_structure": "a calculated one from the Alexandria database"}, "values": {"sites": {"Mg1": {"Vzz_1e21_V_per_m2": -0.68, "asymmetry": 0.0, "Vzz_axis": "along c", "isotope": "25Mg", "quadrupole_coupling_size_MHz": 3.29, "highest_NQR_line_MHz": 0.986}, "Mg2": {"Vzz_1e21_V_per_m2": 0.31, "asymmetry": 0.0, "Vzz_axis": "along c", "isotope": "25Mg", "quadrupole_coupling_size_MHz": 1.49, "highest_NQR_line_MHz": 0.447}, "Ag": {"Vzz_1e21_V_per_m2": 1.62, "asymmetry": 0.54}, "Ge": {"Vzz_1e21_V_per_m2": 6.15, "asymmetry": 0.0, "isotope": "73Ge", "quadrupole_coupling_size_MHz": 29.2, "highest_NQR_line_MHz": 4.86}}}, "ground_state": {"method": "r²SCAN", "program": "dft", "energy_above_hull_meV_per_atom": 101, "magnetic_order": "none"}, "notes_on_the_results": {"notes": ["At Mg2, a coarser mesh of k-points changes the gradient by 7%.", "At Ag and Ge, a coarser mesh of k-points may change the gradient by up to a quarter, or by 0.04 × 10²¹ V/m² where it is small."]}, "run_times": {"this_property": ["r²SCAN single point with electric field gradients (8 atoms, 3,087 k-points): 13 s on 16 vCPUs (AMD EPYC).", "r²SCAN single point with electric field gradients (8 atoms, 1,200 k-points): 16 s on 4 vCPUs (AMD EPYC).", "Together these used 4.5 vCPU-minutes."]}}